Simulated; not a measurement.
{"formula": "TaRu2Pd", "space_group": "P4/mmm", "property": "electric field gradients and quadrupole couplings", "method": {"name": "r²SCAN", "program": "our DFT code", "known_error": "In our tests on 74 crystals, 83 quadrupole couplings of various elements lay typically 10% from the measured ones, and within 25% four times in five, though small ones can be far off."}, "notes": ["The gradients are for atoms at rest. Vzz is the tensor's principal value of largest size. A coupling is the size of eQVzz/h, for the isotope's tabulated quadrupole moment Q (Stone, IAEA, INDC(NDS)-0833, 2021).", "Spin–orbit coupling is left out, which can move the gradients at and beside Ta. In our tests it moved some heavy elements' by next to nothing, and Bi's in Bi₂Se₃ by over half.", "The gradient at Pd is what is left of large parts that cancel. In our repeats of gradients over 0.3 × 10²¹ V/m² that passed our other checks, our DFT code's and VASP's sizes differed by over a quarter at 3 of 36 sites of Pd and 12 of 55 of Pt."], "caution": "Some of these results are doubtful; see the notes after them.", "structure": {"cell": {"a": 3.916, "c": 3.819}, "sites": [["Ta", "1a", 0, 0, 0], ["Ru", "2e", 0, 0.5, 0.5], ["Pd", "1c", 0.5, 0.5, 0]], "relaxed_in": "r²SCAN", "starting_structure": "a calculated one from the Alexandria database"}, "values": {"sites": {"Ta": {"Vzz_1e21_V_per_m2": -3.21, "asymmetry": 0.0, "isotope": "181Ta", "quadrupole_coupling_size_MHz": 246, "highest_NQR_line_MHz": 52.7}, "Ru": {"Vzz_1e21_V_per_m2": -1.08, "asymmetry": 0.73, "isotope": "101Ru", "quadrupole_coupling_size_MHz": 12.0, "highest_NQR_line_MHz": 3.31}, "Pd": {"Vzz_1e21_V_per_m2": -1.52, "asymmetry": 0.0, "Vzz_axis": "along c", "isotope": "105Pd", "quadrupole_coupling_size_MHz": 24.3, "highest_NQR_line_MHz": 7.29}}}, "ground_state": {"method": "r²SCAN", "program": "our DFT code", "energy_above_hull_meV_per_atom": 51, "magnetic_order": "none"}, "notes_on_the_results": {"notes": ["By Löwdin's projections, Pd's d orbitals hold 9.08 electrons, and dxy + dx²−y² − (dxz + dyz)/2 − dz² is +0.01, with z along the axis of Vzz. These counts move charge from anions to cations, so they compare only between sites with like neighbours, and to about 0.03 electron. A positive imbalance makes Vzz more positive, but uneven p orbitals, which aren't counted, often outweigh it.", "At Ta and Ru, a coarser mesh of k-points may change the gradient by up to a quarter, or by 0.04 × 10²¹ V/m² where it is small."]}, "run_times": {"this_property": ["Our DFT code, r²SCAN single point with electric field gradients (4 atoms, 16,800 k-points): 16 s on 16 vCPUs (AMD EPYC).", "Our DFT code, r²SCAN single point with electric field gradients (4 atoms, 6,750 k-points): 24 s on 4 vCPUs (AMD EPYC).", "Our DFT code, r²SCAN single point (4 atoms, 3,456 k-points): 22 s on 4 vCPUs (Intel Xeon).", "Together these used 7.3 vCPU-minutes."]}}